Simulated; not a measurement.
{"material": "amorphous Lu₀.₆B₀.₄O₁.₅ on GaN", "family": "amorphous insulators on GaN and silicon carbide", "design": {"channel": "GaN", "host": "Lu", "guest": "B", "share": 0.4, "nitrogen": 0}, "what": "one periodic stack of amorphous Lu₀.₆B₀.₄O₁.₅ and GaN(0001), with two interfaces", "formula": "Ga120Lu28B18H18N120O78", "method": "Quenched from the melt with the learned potential PET-MAD, and partly relaxed in r²SCAN with the channel's inner planes held. The barriers use this stack's line-up, HSE06 edges for the channel, and dielectric-dependent PBE0 edges for the vibrating glass. The channel is two mirrored halves, whose backs are capped with hydrogen and face each other across a gap.", "check_against_measurements": {"summary": "Barriers for holes were compared with 18 photoemission values from three groups, mostly of simple oxides on GaN. A change of insulator within one group's values was 0.63 eV off, against 1.03 eV for predicting no change, but among the metal oxides alone it was hardly better than predicting no change. Barriers for electrons failed the same check (1.6 eV off, no better than no change), and oxynitrides, the interface's own dipole and the other properties are unchecked.", "properties": {"barrier for holes": {"bar": "missed, with an error in a change of 0.63 eV, where 0.5 was allowed and predicting no change gives 1.03", "least_change_taken_as_resolved": "0.65 eV"}}, "failed": {"barrier for electrons": "an error in a change of 1.63 eV, against a bar of 0.50 and 1.60 for predicting no change"}}, "known_limit": "Against 12 measured cases on GaN and SiC, ten of this method's conduction edges were within about 0.8 eV, as often high as low. MgO's was about 3 eV too low, and that of an oxide of Al and Ti 1.5 eV too high. So a change in the barrier for electrons between insulators was no better than predicting none.", "caveats": ["By our own rule, a cell is partly crystallised if its cations' strongest Bragg peak is over half a perfect crystal's. Glassy ones have 0.15 to 0.4 of it, and some lie between.", "The hybrid's gaps of these glasses can miss those of real films by about 2 eV either way. Silica's is 9.9 eV against a measured 8.9 (Afanas'ev and Stesmans, 2000), and MgO's barriers on GaN are 2.3 eV for holes and 0.1 for electrons, against a measured 1.2 and 2.8 (Supardan and colleagues, 2019)."], "quench_ps": 13.8, "partly_crystallised": false, "strongest_bragg_peak_of_the_cations": 0.153, "barriers_ev": {"electrons": 2.712, "holes": 0.922}, "r2scan_gap_at_one_k_point_ev": 2.002, "largest_force_left_ev_angstrom": 0.327, "structure_from_learned_potential": {"lattice_angstrom": [[9.567, 5.524, 0.0], [-9.567, 5.524, 0.0], [0.0, 0.0, 45.851]], "sites_fractional": [["Ga", 0.0009, 0.4959, 0.6129], ["Ga", 0.1662, 0.8285, 0.61], ["Ga", 0.0057, 0.9948, 0.6151], ["Ga", 0.1639, 0.3287, 0.6153], ["Ga", 0.3315, 0.6627, 0.6125], ["Ga", 0.3343, 0.16, 0.6085], ["Ga", 0.4925, 0.4868, 0.6079], ["Ga", 0.6707, 0.8284, 0.611], ["Ga", 0.5017, 0.9991, 0.6102], ["Ga", 0.6652, 0.3296, 0.6139], ["Ga", 0.8332, 0.665, 0.6087], ["Ga", 0.8294, 0.1607, 0.6095], ["N", 0.1669, 0.6613, 0.5977], ["N", 0.3352, 0.9952, 0.5963], ["N", 0.1663, 0.1643, 0.5992], ["N", 0.3273, 0.4946, 0.5982], ["N", 0.5022, 0.8295, 0.5991], ["N", 0.5022, 0.3257, 0.5962], ["N", 0.6607, 0.658, 0.5971], ["N", 0.8381, 0.9958, 0.5984], ["N", 0.6674, 0.1679, 0.5969], ["N", 0.8318, 0.4958, 0.5984], ["N", 0.9991, 0.8316, 0.5971], ["N", 0.9996, 0.3275, 0.5989], ["Ga", 0.1666, 0.6656, 0.5553], ["Ga", 0.3337, 0.9994, 0.5543], ["Ga", 0.1655, 0.1666, 0.556], ["Ga", 0.331, 0.499, 0.5554], ["Ga", 0.5001, 0.8325, 0.5556], ["Ga", 0.5013, 0.332, 0.5543], ["Ga", 0.666, 0.6659, 0.5545], ["Ga", 0.8349, 0.9994, 0.5555], ["Ga", 0.6667, 0.1678, 0.5548], ["Ga", 0.8329, 0.4984, 0.5556], ["Ga", 0.0003, 0.8344, 0.5549], ["Ga", 0.0009, 0.3331, 0.5558], ["N", 0.0, 0.5, 0.5413], ["N", 0.1667, 0.8333, 0.5413], ["N", 0.0, 0.0, 0.5413], ["N", 0.1667, 0.3333, 0.5413], ["N", 0.3333, 0.6667, 0.5413], ["N", 0.3333, 0.1667, 0.5413], ["N", 0.5, 0.5, 0.5413], ["N", 0.6667, 0.8333, 0.5413], ["N", 0.5, 0.0, 0.5413], ["N", 0.6667, 0.3333, 0.5413], ["N", 0.8333, 0.6667, 0.5413], ["N", 0.8333, 0.1667, 0.5413], ["Ga", 0.0, 0.5, 0.4986], ["Ga", 0.1667, 0.8333, 0.4986], ["Ga", 0.0, 0.0, 0.4986], ["Ga", 0.1667, 0.3333, 0.4986], ["Ga", 0.3333, 0.6667, 0.4986], ["Ga", 0.3333, 0.1667, 0.4986], ["Ga", 0.5, 0.5, 0.4986], ["Ga", 0.6667, 0.8333, 0.4986], ["Ga", 0.5, 0.0, 0.4986], ["Ga", 0.6667, 0.3333, 0.4986], ["Ga", 0.8333, 0.6667, 0.4986], ["Ga", 0.8333, 0.1667, 0.4986], ["N", 0.1667, 0.6667, 0.4847], ["N", 0.3333, 1.0, 0.4847], ["N", 0.1667, 0.1667, 0.4847], ["N", 0.3333, 0.5, 0.4847], ["N", 0.5, 0.8333, 0.4847], ["N", 0.5, 0.3333, 0.4847], ["N", 0.6667, 0.6667, 0.4847], ["N", 0.8333, 1.0, 0.4847], ["N", 0.6667, 0.1667, 0.4847], ["N", 0.8333, 0.5, 0.4847], ["N", 0.0, 0.8333, 0.4847], ["N", 1.0, 0.3333, 0.4847], ["Ga", 0.1667, 0.6667, 0.442], ["Ga", 0.3333, 1.0, 0.442], ["Ga", 0.1667, 0.1667, 0.442], ["Ga", 0.3333, 0.5, 0.442], ["Ga", 0.5, 0.8333, 0.442], ["Ga", 0.5, 0.3333, 0.442], ["Ga", 0.6667, 0.6667, 0.442], ["Ga", 0.8333, 1.0, 0.442], ["Ga", 0.6667, 0.1667, 0.442], ["Ga", 0.8333, 0.5, 0.442], ["Ga", 0.0, 0.8333, 0.442], ["Ga", 1.0, 0.3333, 0.442], ["N", 0.0, 0.5, 0.428], ["N", 0.1667, 0.8333, 0.428], ["N", 0.0, 0.0, 0.428], ["N", 0.1667, 0.3333, 0.428], ["N", 0.3333, 0.6667, 0.428], ["N", 0.3333, 0.1667, 0.428], ["N", 0.5, 0.5, 0.428], ["N", 0.6667, 0.8333, 0.428], ["N", 0.5, 0.0, 0.428], ["N", 0.6667, 0.3333, 0.428], ["N", 0.8333, 0.6667, 0.428], ["N", 0.8333, 0.1667, 0.428], ["Ga", 0.0, 0.5, 0.3854], ["Ga", 0.1667, 0.8333, 0.3854], ["Ga", 0.0, 0.0, 0.3854], ["Ga", 0.1667, 0.3333, 0.3854], ["Ga", 0.3333, 0.6667, 0.3854], ["Ga", 0.3333, 0.1667, 0.3854], ["Ga", 0.5, 0.5, 0.3854], ["Ga", 0.6667, 0.8333, 0.3854], ["Ga", 0.5, 0.0, 0.3854], ["Ga", 0.6667, 0.3333, 0.3854], ["Ga", 0.8333, 0.6667, 0.3854], ["Ga", 0.8333, 0.1667, 0.3854], ["N", 0.1667, 0.6667, 0.3714], ["N", 0.3333, 1.0, 0.3714], ["N", 0.1667, 0.1667, 0.3714], ["N", 0.3333, 0.5, 0.3714], ["N", 0.5, 0.8333, 0.3714], ["N", 0.5, 0.3333, 0.3714], ["N", 0.6667, 0.6667, 0.3714], ["N", 0.8333, 1.0, 0.3714], ["N", 0.6667, 0.1667, 0.3714], ["N", 0.8333, 0.5, 0.3714], ["N", 0.0, 0.8333, 0.3714], ["N", 1.0, 0.3333, 0.3714], ["H", 0.3333, 1.0, 0.3491], ["H", 0.1667, 0.1667, 0.3491], ["H", 0.3333, 0.5, 0.3491], ["H", 0.5, 0.8333, 0.3491], ["H", 0.6667, 0.6667, 0.3491], ["H", 0.6667, 0.1667, 0.3491], ["H", 0.8333, 0.5, 0.3491], ["H", 0.0, 0.8333, 0.3491], ["H", 1.0, 0.3333, 0.3491], ["Ga", 0.0007, 0.5024, 0.0014], ["Ga", 0.1666, 0.8375, 0.0003], ["Ga", 0.9995, 0.006, 0.9993], ["Ga", 0.1663, 0.3392, 0.0024], ["Ga", 0.3333, 0.6708, 0.0033], ["Ga", 0.332, 0.1748, 0.0004], ["Ga", 0.4978, 0.5037, 0.0007], ["Ga", 0.669, 0.8363, 0.9992], ["Ga", 0.5001, 0.0037, 0.0002], ["Ga", 0.6682, 0.337, 0.0019], ["Ga", 0.8272, 0.6609, 0.0027], ["Ga", 0.8286, 0.1645, 0.0004], ["N", 0.1669, 0.6716, 0.0143], ["N", 0.3321, 0.0053, 0.0137], ["N", 0.164, 0.1707, 0.0144], ["N", 0.3325, 0.504, 0.0161], ["N", 0.5015, 0.8365, 0.0139], ["N", 0.5012, 0.3389, 0.0139], ["N", 0.6644, 0.6684, 0.0141], ["N", 0.833, 0.0008, 0.0144], ["N", 0.664, 0.1688, 0.0145], ["N", 0.8353, 0.5011, 0.0159], ["N", 0.9963, 0.8342, 0.0127], ["N", 0.9973, 0.3336, 0.0143], ["Ga", 0.1665, 0.6673, 0.0572], ["Ga", 0.3335, 0.0008, 0.0565], ["Ga", 0.1661, 0.1667, 0.0569], ["Ga", 0.3335, 0.5002, 0.0579], ["Ga", 0.5012, 0.8343, 0.0568], ["Ga", 0.5001, 0.334, 0.0568], ["Ga", 0.666, 0.6672, 0.0569], ["Ga", 0.8335, 1.0, 0.0566], ["Ga", 0.6665, 0.1667, 0.0569], ["Ga", 0.8337, 0.4999, 0.0578], ["Ga", 0.9998, 0.834, 0.0563], ["Ga", 0.9993, 0.3329, 0.0569], ["N", 0.0, 0.5, 0.0706], ["N", 0.1667, 0.8333, 0.0706], ["N", 0.0, 0.0, 0.0706], ["N", 0.1667, 0.3333, 0.0706], ["N", 0.3333, 0.6667, 0.0706], ["N", 0.3333, 0.1667, 0.0706], ["N", 0.5, 0.5, 0.0706], ["N", 0.6667, 0.8333, 0.0706], ["N", 0.5, 0.0, 0.0706], ["N", 0.6667, 0.3333, 0.0706], ["N", 0.8333, 0.6667, 0.0706], ["N", 0.8333, 0.1667, 0.0706], ["Ga", 0.0, 0.5, 0.1133], ["Ga", 0.1667, 0.8333, 0.1133], ["Ga", 0.0, 0.0, 0.1133], ["Ga", 0.1667, 0.3333, 0.1133], ["Ga", 0.3333, 0.6667, 0.1133], ["Ga", 0.3333, 0.1667, 0.1133], ["Ga", 0.5, 0.5, 0.1133], ["Ga", 0.6667, 0.8333, 0.1133], ["Ga", 0.5, 0.0, 0.1133], ["Ga", 0.6667, 0.3333, 0.1133], ["Ga", 0.8333, 0.6667, 0.1133], ["Ga", 0.8333, 0.1667, 0.1133], ["N", 0.1667, 0.6667, 0.1272], ["N", 0.3333, 1.0, 0.1272], ["N", 0.1667, 0.1667, 0.1272], ["N", 0.3333, 0.5, 0.1272], ["N", 0.5, 0.8333, 0.1272], ["N", 0.5, 0.3333, 0.1272], ["N", 0.6667, 0.6667, 0.1272], ["N", 0.8333, 1.0, 0.1272], ["N", 0.6667, 0.1667, 0.1272], ["N", 0.8333, 0.5, 0.1272], ["N", 0.0, 0.8333, 0.1272], ["N", 1.0, 0.3333, 0.1272], ["Ga", 0.1667, 0.6667, 0.1699], ["Ga", 0.3333, 1.0, 0.1699], ["Ga", 0.1667, 0.1667, 0.1699], ["Ga", 0.3333, 0.5, 0.1699], ["Ga", 0.5, 0.8333, 0.1699], ["Ga", 0.5, 0.3333, 0.1699], ["Ga", 0.6667, 0.6667, 0.1699], ["Ga", 0.8333, 1.0, 0.1699], ["Ga", 0.6667, 0.1667, 0.1699], ["Ga", 0.8333, 0.5, 0.1699], ["Ga", 0.0, 0.8333, 0.1699], ["Ga", 1.0, 0.3333, 0.1699], ["N", 0.0, 0.5, 0.1839], ["N", 0.1667, 0.8333, 0.1839], ["N", 0.0, 0.0, 0.1839], ["N", 0.1667, 0.3333, 0.1839], ["N", 0.3333, 0.6667, 0.1839], ["N", 0.3333, 0.1667, 0.1839], ["N", 0.5, 0.5, 0.1839], ["N", 0.6667, 0.8333, 0.1839], ["N", 0.5, 0.0, 0.1839], ["N", 0.6667, 0.3333, 0.1839], ["N", 0.8333, 0.6667, 0.1839], ["N", 0.8333, 0.1667, 0.1839], ["Ga", 0.0, 0.5, 0.2266], ["Ga", 0.1667, 0.8333, 0.2266], ["Ga", 0.0, 0.0, 0.2266], ["Ga", 0.1667, 0.3333, 0.2266], ["Ga", 0.3333, 0.6667, 0.2266], ["Ga", 0.3333, 0.1667, 0.2266], ["Ga", 0.5, 0.5, 0.2266], ["Ga", 0.6667, 0.8333, 0.2266], ["Ga", 0.5, 0.0, 0.2266], ["Ga", 0.6667, 0.3333, 0.2266], ["Ga", 0.8333, 0.6667, 0.2266], ["Ga", 0.8333, 0.1667, 0.2266], ["N", 0.1667, 0.6667, 0.2405], ["N", 0.3333, 1.0, 0.2405], ["N", 0.1667, 0.1667, 0.2405], ["N", 0.3333, 0.5, 0.2405], ["N", 0.5, 0.8333, 0.2405], ["N", 0.5, 0.3333, 0.2405], ["N", 0.6667, 0.6667, 0.2405], ["N", 0.8333, 1.0, 0.2405], ["N", 0.6667, 0.1667, 0.2405], ["N", 0.8333, 0.5, 0.2405], ["N", 0.0, 0.8333, 0.2405], ["N", 1.0, 0.3333, 0.2405], ["H", 0.3333, 1.0, 0.2628], ["H", 0.1667, 0.1667, 0.2628], ["H", 0.3333, 0.5, 0.2628], ["H", 0.5, 0.8333, 0.2628], ["H", 0.6667, 0.6667, 0.2628], ["H", 0.6667, 0.1667, 0.2628], ["H", 0.8333, 0.5, 0.2628], ["H", 0.0, 0.8333, 0.2628], ["H", 1.0, 0.3333, 0.2628], ["O", 0.7105, 0.8137, 0.6511], ["Lu", 0.844, 0.5076, 0.6729], ["Lu", 0.1797, 0.2226, 0.9302], ["O", 0.2131, 0.4352, 0.7028], ["O", 0.3287, 0.6418, 0.9599], ["Lu", 0.996, 0.5195, 0.7583], ["B", 0.3858, 0.9781, 0.8472], ["O", 0.9798, 0.2104, 0.9166], ["O", 0.4601, 0.5227, 0.9615], ["O", 0.9117, 0.8955, 0.9044], ["B", 0.3351, 0.5156, 0.9597], ["Lu", 0.3373, 0.5526, 0.86], ["Lu", 0.8583, 0.0155, 0.6778], ["O", 0.7609, 0.3483, 0.7768], ["O", 0.9415, 0.7123, 0.8495], ["B", 0.732, 0.3083, 0.7476], ["B", 0.3336, 0.7088, 0.6785], ["O", 0.3975, 0.3098, 0.6906], ["B", 0.7608, 0.4969, 0.9481], ["O", 0.0888, 0.3839, 0.7601], ["Lu", 0.0216, 0.2659, 0.8723], ["O", 0.9886, 0.4891, 0.6518], ["O", 0.4995, 0.7755, 0.7586], ["O", 0.3447, 0.6515, 0.6529], ["O", 0.9029, 0.5901, 0.7166], ["O", 0.1963, 0.6727, 0.7388], ["O", 0.2193, 0.7155, 0.6873], ["O", 0.3452, 0.1319, 0.7825], ["O", 0.6621, 0.6423, 0.6873], ["O", 0.5976, 0.2492, 0.7391], ["Lu", 0.0641, 0.9268, 0.8711], ["O", 0.3201, 0.1877, 0.9609], ["O", 0.6655, 0.1184, 0.6916], ["O", 0.0263, 0.5144, 0.8067], ["O", 0.6473, 0.9498, 0.9015], ["O", 0.2625, 0.3602, 0.892], ["O", 0.0047, 0.0107, 0.9587], ["Lu", 0.5295, 0.213, 0.6949], ["O", 0.2774, 0.5984, 0.8141], ["B", 0.139, 0.523, 0.8208], ["B", 0.8407, 0.7373, 0.8368], ["O", 0.5709, 0.0112, 0.767], ["O", 0.1084, 0.8093, 0.7153], ["O", 0.3295, 0.6798, 0.8971], ["B", 0.9616, 0.7305, 0.7195], ["O", 0.0091, 0.507, 0.9614], ["Lu", 0.1962, 0.9801, 0.6784], ["O", 0.441, 0.7448, 0.6979], ["O", 0.1121, 0.4497, 0.8474], ["O", 0.5414, 0.2906, 0.8743], ["Lu", 0.818, 0.5032, 0.8112], ["Lu", 0.5407, 0.1686, 0.7909], ["O", 0.2164, 0.2362, 0.8014], ["B", 0.631, 0.3308, 0.8518], ["Lu", 0.5607, 0.6593, 0.8073], ["Lu", 0.3018, 0.5401, 0.7501], ["O", 0.2867, 0.0121, 0.8522], ["O", 0.6739, 0.8468, 0.9593], ["B", 0.2267, 0.1154, 0.793], ["O", 0.0989, 0.1297, 0.8572], ["B", 0.394, 0.3016, 0.6611], ["O", 0.0177, 0.9951, 0.6561], ["O", 0.5068, 0.0454, 0.8319], ["B", 0.3306, 0.3724, 0.806], ["Lu", 0.9388, 0.1971, 0.7413], ["O", 0.3808, 0.0113, 0.7044], ["B", 0.1301, 0.3243, 0.6851], ["Lu", 0.528, 0.9447, 0.7207], ["Lu", 0.4232, 0.5288, 0.6854], ["Lu", 0.9679, 0.8131, 0.9386], ["Lu", 0.1563, 0.65, 0.9297], ["O", 0.5412, 0.7167, 0.8517], ["O", 0.6612, 0.3342, 0.6555], ["O", 0.3492, 0.8838, 0.9108], ["Lu", 0.8766, 0.3351, 0.9352], ["O", 0.2261, 0.0833, 0.9056], ["O", 0.7797, 0.1143, 0.6491], ["O", 0.1767, 0.8515, 0.6481], ["O", 0.7016, 0.3695, 0.962], ["Lu", 0.6317, 0.941, 0.8513], ["O", 0.4507, 0.427, 0.6465], ["B", 0.1805, 0.7313, 0.7144], ["O", 0.0248, 0.4713, 0.9027], ["O", 0.162, 0.3233, 0.6561], ["Lu", 0.8272, 0.004, 0.929], ["O", 0.7143, 0.725, 0.7743], ["O", 0.8753, 0.8727, 0.8331], ["O", 0.1079, 0.9939, 0.7987], ["O", 0.8447, 0.1183, 0.8467], ["O", 0.7364, 0.9493, 0.7169], ["O", 0.7217, 0.6235, 0.8279], ["O", 0.3922, 0.4674, 0.785], ["O", 0.4705, 0.545, 0.7292], ["Lu", 0.3301, 0.2333, 0.8659], ["O", 0.0197, 0.2041, 0.6982], ["B", 0.6553, 0.0894, 0.6625], ["O", 0.7944, 0.4928, 0.92], ["Lu", 0.3308, 0.0285, 0.9382], ["O", 0.1642, 0.8388, 0.9593], ["O", 0.8155, 0.6651, 0.6498], ["O", 0.3763, 0.4067, 0.8344], ["O", 0.603, 0.8775, 0.8045], ["O", 0.346, 0.1701, 0.6497], ["Lu", 0.9146, 0.5568, 0.8817], ["B", 0.3485, 0.8071, 0.8878], ["B", 0.5593, 0.889, 0.7778], ["O", 0.917, 0.0475, 0.772], ["O", 0.9337, 0.6571, 0.7783], ["O", 0.8037, 0.6258, 0.9615], ["O", 0.374, 0.8516, 0.8599], ["O", 0.7764, 0.3909, 0.8553], ["O", 0.8431, 0.3262, 0.7315], ["B", 0.7275, 0.7063, 0.6625], ["O", 0.0594, 0.7485, 0.9052], ["O", 0.8996, 0.8068, 0.7256], ["Lu", 0.9302, 0.8448, 0.7727], ["O", 0.5278, 0.0264, 0.6499], ["Lu", 0.6601, 0.7345, 0.7315], ["Lu", 0.9759, 0.0853, 0.8162], ["Lu", 0.5069, 0.8401, 0.935], ["O", 0.8152, 0.1568, 0.9612], ["O", 0.595, 0.3296, 0.8227], ["O", 0.2081, 0.3911, 0.9617], ["O", 0.484, 0.9893, 0.9604]]}, "structure_after_r2scan": {"lattice_angstrom": [[9.567, 5.524, 0.0], [-9.567, 5.524, 0.0], [0.0, 0.0, 45.851]], "sites_fractional": [["Ga", 0.0004, 0.4971, 0.6121], ["Ga", 0.1667, 0.8304, 0.6104], ["Ga", 0.0048, 0.9958, 0.6152], ["Ga", 0.1613, 0.3282, 0.6134], ["Ga", 0.331, 0.665, 0.6132], ["Ga", 0.3341, 0.1625, 0.6097], ["Ga", 0.4904, 0.4889, 0.6088], ["Ga", 0.6699, 0.828, 0.6115], ["Ga", 0.5016, 0.001, 0.6106], ["Ga", 0.6659, 0.3315, 0.6135], ["Ga", 0.8316, 0.6643, 0.6097], ["Ga", 0.83, 0.161, 0.6099], ["N", 0.1674, 0.6636, 0.5977], ["N", 0.3359, 0.9987, 0.5965], ["N", 0.1663, 0.1635, 0.5985], ["N", 0.3262, 0.497, 0.598], ["N", 0.5025, 0.8313, 0.5992], ["N", 0.5011, 0.3285, 0.5968], ["N", 0.6599, 0.658, 0.5973], ["N", 0.8371, 0.9954, 0.5985], ["N", 0.668, 0.1688, 0.597], ["N", 0.8315, 0.4973, 0.598], ["N", 0.9979, 0.8307, 0.5976], ["N", 0.997, 0.3284, 0.5979], ["Ga", 0.1668, 0.666, 0.5555], ["Ga", 0.3339, 0.0001, 0.5547], ["Ga", 0.1657, 0.1661, 0.5559], ["Ga", 0.331, 0.4995, 0.5555], ["Ga", 0.5001, 0.8328, 0.5559], ["Ga", 0.501, 0.3323, 0.5548], ["Ga", 0.6659, 0.6657, 0.5549], ["Ga", 0.8349, 0.9994, 0.5557], ["Ga", 0.667, 0.1679, 0.5551], ["Ga", 0.8328, 0.4989, 0.5556], ["Ga", 0.9999, 0.834, 0.5554], ["Ga", 0.0, 0.3331, 0.5556], ["N", 0.0, 0.5, 0.5413], ["N", 0.1667, 0.8333, 0.5413], ["N", 0.0, 0.0, 0.5413], ["N", 0.1667, 0.3333, 0.5413], ["N", 0.3333, 0.6667, 0.5413], ["N", 0.3333, 0.1667, 0.5413], ["N", 0.5, 0.5, 0.5413], ["N", 0.6667, 0.8333, 0.5413], ["N", 0.5, 0.0, 0.5413], ["N", 0.6667, 0.3333, 0.5413], ["N", 0.8333, 0.6667, 0.5413], ["N", 0.8333, 0.1667, 0.5413], ["Ga", 0.0, 0.5, 0.4986], ["Ga", 0.1667, 0.8333, 0.4986], ["Ga", 0.0, 0.0, 0.4986], ["Ga", 0.1667, 0.3333, 0.4986], ["Ga", 0.3333, 0.6667, 0.4986], ["Ga", 0.3333, 0.1667, 0.4986], ["Ga", 0.5, 0.5, 0.4986], ["Ga", 0.6667, 0.8333, 0.4986], ["Ga", 0.5, 0.0, 0.4986], ["Ga", 0.6667, 0.3333, 0.4986], ["Ga", 0.8333, 0.6667, 0.4986], ["Ga", 0.8333, 0.1667, 0.4986], ["N", 0.1667, 0.6667, 0.4847], ["N", 0.3333, 1.0, 0.4847], ["N", 0.1667, 0.1667, 0.4847], ["N", 0.3333, 0.5, 0.4847], ["N", 0.5, 0.8333, 0.4847], ["N", 0.5, 0.3333, 0.4847], ["N", 0.6667, 0.6667, 0.4847], ["N", 0.8333, 1.0, 0.4847], ["N", 0.6667, 0.1667, 0.4847], ["N", 0.8333, 0.5, 0.4847], ["N", 0.0, 0.8333, 0.4847], ["N", 1.0, 0.3333, 0.4847], ["Ga", 0.1667, 0.6667, 0.442], ["Ga", 0.3333, 1.0, 0.442], ["Ga", 0.1667, 0.1667, 0.442], ["Ga", 0.3333, 0.5, 0.442], ["Ga", 0.5, 0.8333, 0.442], ["Ga", 0.5, 0.3333, 0.442], ["Ga", 0.6667, 0.6667, 0.442], ["Ga", 0.8333, 1.0, 0.442], ["Ga", 0.6667, 0.1667, 0.442], ["Ga", 0.8333, 0.5, 0.442], ["Ga", 0.0, 0.8333, 0.442], ["Ga", 1.0, 0.3333, 0.442], ["N", 0.0, 0.5, 0.428], ["N", 0.1667, 0.8333, 0.428], ["N", 0.0, 0.0, 0.428], ["N", 0.1667, 0.3333, 0.428], ["N", 0.3333, 0.6667, 0.428], ["N", 0.3333, 0.1667, 0.428], ["N", 0.5, 0.5, 0.428], ["N", 0.6667, 0.8333, 0.428], ["N", 0.5, 0.0, 0.428], ["N", 0.6667, 0.3333, 0.428], ["N", 0.8333, 0.6667, 0.428], ["N", 0.8333, 0.1667, 0.428], ["Ga", 0.0, 0.5, 0.3854], ["Ga", 0.1667, 0.8333, 0.3854], ["Ga", 0.0, 0.0, 0.3854], ["Ga", 0.1667, 0.3333, 0.3854], ["Ga", 0.3333, 0.6667, 0.3854], ["Ga", 0.3333, 0.1667, 0.3854], ["Ga", 0.5, 0.5, 0.3854], ["Ga", 0.6667, 0.8333, 0.3854], ["Ga", 0.5, 0.0, 0.3854], ["Ga", 0.6667, 0.3333, 0.3854], ["Ga", 0.8333, 0.6667, 0.3854], ["Ga", 0.8333, 0.1667, 0.3854], ["N", 0.1667, 0.6667, 0.3714], ["N", 0.3333, 1.0, 0.3714], ["N", 0.1667, 0.1667, 0.3714], ["N", 0.3333, 0.5, 0.3714], ["N", 0.5, 0.8333, 0.3714], ["N", 0.5, 0.3333, 0.3714], ["N", 0.6667, 0.6667, 0.3714], ["N", 0.8333, 1.0, 0.3714], ["N", 0.6667, 0.1667, 0.3714], ["N", 0.8333, 0.5, 0.3714], ["N", 0.0, 0.8333, 0.3714], ["N", 1.0, 0.3333, 0.3714], ["H", 0.3333, 1.0, 0.3491], ["H", 0.1667, 0.1667, 0.3491], ["H", 0.3333, 0.5, 0.3491], ["H", 0.5, 0.8333, 0.3491], ["H", 0.6667, 0.6667, 0.3491], ["H", 0.6667, 0.1667, 0.3491], ["H", 0.8333, 0.5, 0.3491], ["H", 0.0, 0.8333, 0.3491], ["H", 1.0, 0.3333, 0.3491], ["Ga", 0.0006, 0.5001, 0.0022], ["Ga", 0.1661, 0.8347, 0.0], ["Ga", 0.0, 0.0006, 0.9985], ["Ga", 0.1678, 0.3397, 0.0023], ["Ga", 0.3363, 0.672, 0.0031], ["Ga", 0.3326, 0.173, 0.9991], ["Ga", 0.5009, 0.5043, 0.0004], ["Ga", 0.6688, 0.837, 0.9981], ["Ga", 0.4984, 0.0037, 0.9993], ["Ga", 0.6705, 0.3383, 0.9994], ["Ga", 0.8282, 0.6627, 0.003], ["Ga", 0.8311, 0.1637, 0.0003], ["N", 0.1685, 0.6698, 0.0144], ["N", 0.331, 0.0039, 0.0136], ["N", 0.1649, 0.1699, 0.0136], ["N", 0.335, 0.5046, 0.016], ["N", 0.5027, 0.8386, 0.0138], ["N", 0.5031, 0.338, 0.013], ["N", 0.6649, 0.67, 0.0142], ["N", 0.8345, 0.9993, 0.0141], ["N", 0.6651, 0.1698, 0.0134], ["N", 0.8343, 0.5, 0.0156], ["N", 0.9981, 0.8322, 0.0136], ["N", 0.9988, 0.3322, 0.0148], ["Ga", 0.1669, 0.6675, 0.0571], ["Ga", 0.3333, 0.0007, 0.0562], ["Ga", 0.166, 0.1664, 0.0563], ["Ga", 0.3337, 0.5004, 0.0578], ["Ga", 0.5016, 0.8349, 0.0565], ["Ga", 0.5006, 0.3338, 0.0561], ["Ga", 0.6658, 0.6677, 0.0567], ["Ga", 0.8337, 0.9996, 0.0562], ["Ga", 0.6663, 0.1672, 0.0562], ["Ga", 0.833, 0.4994, 0.0575], ["Ga", 0.0001, 0.8339, 0.0564], ["Ga", 0.9995, 0.3324, 0.057], ["N", 0.0, 0.5, 0.0706], ["N", 0.1667, 0.8333, 0.0706], ["N", 0.0, 0.0, 0.0706], ["N", 0.1667, 0.3333, 0.0706], ["N", 0.3333, 0.6667, 0.0706], ["N", 0.3333, 0.1667, 0.0706], ["N", 0.5, 0.5, 0.0706], ["N", 0.6667, 0.8333, 0.0706], ["N", 0.5, 0.0, 0.0706], ["N", 0.6667, 0.3333, 0.0706], ["N", 0.8333, 0.6667, 0.0706], ["N", 0.8333, 0.1667, 0.0706], ["Ga", 0.0, 0.5, 0.1133], ["Ga", 0.1667, 0.8333, 0.1133], ["Ga", 0.0, 0.0, 0.1133], ["Ga", 0.1667, 0.3333, 0.1133], ["Ga", 0.3333, 0.6667, 0.1133], ["Ga", 0.3333, 0.1667, 0.1133], ["Ga", 0.5, 0.5, 0.1133], ["Ga", 0.6667, 0.8333, 0.1133], ["Ga", 0.5, 0.0, 0.1133], ["Ga", 0.6667, 0.3333, 0.1133], ["Ga", 0.8333, 0.6667, 0.1133], ["Ga", 0.8333, 0.1667, 0.1133], ["N", 0.1667, 0.6667, 0.1272], ["N", 0.3333, 1.0, 0.1272], ["N", 0.1667, 0.1667, 0.1272], ["N", 0.3333, 0.5, 0.1272], ["N", 0.5, 0.8333, 0.1272], ["N", 0.5, 0.3333, 0.1272], ["N", 0.6667, 0.6667, 0.1272], ["N", 0.8333, 1.0, 0.1272], ["N", 0.6667, 0.1667, 0.1272], ["N", 0.8333, 0.5, 0.1272], ["N", 0.0, 0.8333, 0.1272], ["N", 1.0, 0.3333, 0.1272], ["Ga", 0.1667, 0.6667, 0.1699], ["Ga", 0.3333, 1.0, 0.1699], ["Ga", 0.1667, 0.1667, 0.1699], ["Ga", 0.3333, 0.5, 0.1699], ["Ga", 0.5, 0.8333, 0.1699], ["Ga", 0.5, 0.3333, 0.1699], ["Ga", 0.6667, 0.6667, 0.1699], ["Ga", 0.8333, 1.0, 0.1699], ["Ga", 0.6667, 0.1667, 0.1699], ["Ga", 0.8333, 0.5, 0.1699], ["Ga", 0.0, 0.8333, 0.1699], ["Ga", 1.0, 0.3333, 0.1699], ["N", 0.0, 0.5, 0.1839], ["N", 0.1667, 0.8333, 0.1839], ["N", 0.0, 0.0, 0.1839], ["N", 0.1667, 0.3333, 0.1839], ["N", 0.3333, 0.6667, 0.1839], ["N", 0.3333, 0.1667, 0.1839], ["N", 0.5, 0.5, 0.1839], ["N", 0.6667, 0.8333, 0.1839], ["N", 0.5, 0.0, 0.1839], ["N", 0.6667, 0.3333, 0.1839], ["N", 0.8333, 0.6667, 0.1839], ["N", 0.8333, 0.1667, 0.1839], ["Ga", 0.0, 0.5, 0.2266], ["Ga", 0.1667, 0.8333, 0.2266], ["Ga", 0.0, 0.0, 0.2266], ["Ga", 0.1667, 0.3333, 0.2266], ["Ga", 0.3333, 0.6667, 0.2266], ["Ga", 0.3333, 0.1667, 0.2266], ["Ga", 0.5, 0.5, 0.2266], ["Ga", 0.6667, 0.8333, 0.2266], ["Ga", 0.5, 0.0, 0.2266], ["Ga", 0.6667, 0.3333, 0.2266], ["Ga", 0.8333, 0.6667, 0.2266], ["Ga", 0.8333, 0.1667, 0.2266], ["N", 0.1667, 0.6667, 0.2405], ["N", 0.3333, 1.0, 0.2405], ["N", 0.1667, 0.1667, 0.2405], ["N", 0.3333, 0.5, 0.2405], ["N", 0.5, 0.8333, 0.2405], ["N", 0.5, 0.3333, 0.2405], ["N", 0.6667, 0.6667, 0.2405], ["N", 0.8333, 1.0, 0.2405], ["N", 0.6667, 0.1667, 0.2405], ["N", 0.8333, 0.5, 0.2405], ["N", 0.0, 0.8333, 0.2405], ["N", 1.0, 0.3333, 0.2405], ["H", 0.3333, 1.0, 0.2628], ["H", 0.1667, 0.1667, 0.2628], ["H", 0.3333, 0.5, 0.2628], ["H", 0.5, 0.8333, 0.2628], ["H", 0.6667, 0.6667, 0.2628], ["H", 0.6667, 0.1667, 0.2628], ["H", 0.8333, 0.5, 0.2628], ["H", 0.0, 0.8333, 0.2628], ["H", 1.0, 0.3333, 0.2628], ["O", 0.7056, 0.8056, 0.6513], ["Lu", 0.8442, 0.5008, 0.6743], ["Lu", 0.1945, 0.2384, 0.9293], ["O", 0.1984, 0.4245, 0.6954], ["O", 0.3392, 0.6472, 0.9599], ["Lu", 1.0, 0.5355, 0.7575], ["B", 0.3728, 0.9798, 0.8456], ["O", 0.9913, 0.207, 0.9162], ["O", 0.4641, 0.5199, 0.9613], ["O", 0.9179, 0.8888, 0.9032], ["B", 0.3429, 0.5195, 0.9601], ["Lu", 0.3433, 0.5853, 0.8598], ["Lu", 0.852, 0.004, 0.6788], ["O", 0.7581, 0.3708, 0.7748], ["O", 0.9593, 0.7328, 0.8488], ["B", 0.7357, 0.3182, 0.7465], ["B", 0.3362, 0.7241, 0.6788], ["O", 0.4063, 0.3248, 0.692], ["B", 0.7751, 0.5101, 0.9471], ["O", 0.1083, 0.4154, 0.7596], ["Lu", 0.0392, 0.2921, 0.8738], ["O", 0.9886, 0.4937, 0.6509], ["O", 0.5219, 0.7958, 0.7688], ["O", 0.3463, 0.663, 0.6535], ["O", 0.9097, 0.6013, 0.7167], ["O", 0.2111, 0.6967, 0.7413], ["O", 0.2166, 0.7177, 0.6889], ["O", 0.345, 0.1308, 0.7821], ["O", 0.659, 0.6424, 0.6892], ["O", 0.6022, 0.2504, 0.7369], ["Lu", 0.0728, 0.9513, 0.869], ["O", 0.321, 0.1811, 0.9597], ["O", 0.6689, 0.125, 0.6914], ["O", 0.0147, 0.5147, 0.8067], ["O", 0.6737, 0.9711, 0.9015], ["O", 0.268, 0.3809, 0.8922], ["O", 0.0021, 0.986, 0.9585], ["Lu", 0.5251, 0.2125, 0.6929], ["O", 0.2613, 0.586, 0.8128], ["B", 0.1277, 0.5369, 0.8221], ["B", 0.8507, 0.7531, 0.8397], ["O", 0.595, 0.0355, 0.7691], ["O", 0.1143, 0.8216, 0.7165], ["O", 0.3346, 0.7121, 0.8991], ["B", 0.9671, 0.7418, 0.7183], ["O", 0.0052, 0.4948, 0.9627], ["Lu", 0.1933, 0.9832, 0.6784], ["O", 0.4471, 0.7685, 0.6975], ["O", 0.1084, 0.5063, 0.8525], ["O", 0.5485, 0.3064, 0.8753], ["Lu", 0.8183, 0.5217, 0.8103], ["Lu", 0.545, 0.1815, 0.7911], ["O", 0.2544, 0.2659, 0.8043], ["B", 0.6402, 0.3534, 0.8533], ["Lu", 0.6004, 0.7052, 0.8087], ["Lu", 0.3198, 0.5787, 0.7622], ["O", 0.292, 0.0376, 0.8493], ["O", 0.6697, 0.8509, 0.9585], ["B", 0.2395, 0.1345, 0.7955], ["O", 0.1039, 0.1522, 0.8553], ["B", 0.3936, 0.3137, 0.6626], ["O", 0.0104, 0.9821, 0.6557], ["O", 0.5009, 0.0389, 0.8323], ["B", 0.3635, 0.4031, 0.8097], ["Lu", 0.9699, 0.2269, 0.7403], ["O", 0.3799, 0.0138, 0.7044], ["B", 0.1156, 0.307, 0.6808], ["Lu", 0.5377, 0.9611, 0.7225], ["Lu", 0.4159, 0.54, 0.6888], ["Lu", 0.9636, 0.7867, 0.9345], ["Lu", 0.1583, 0.6365, 0.9329], ["O", 0.5378, 0.7536, 0.8503], ["O", 0.6617, 0.3375, 0.6545], ["O", 0.408, 0.9493, 0.9033], ["Lu", 0.8719, 0.3292, 0.9349], ["O", 0.2304, 0.0985, 0.9033], ["O", 0.7769, 0.1062, 0.6492], ["O", 0.1881, 0.859, 0.6482], ["O", 0.7102, 0.3758, 0.9587], ["Lu", 0.6494, 0.9797, 0.8537], ["O", 0.4366, 0.4357, 0.6474], ["B", 0.1904, 0.7467, 0.7161], ["O", 0.0326, 0.4622, 0.9054], ["O", 0.1174, 0.2826, 0.6516], ["Lu", 0.8425, 0.0007, 0.9296], ["O", 0.7506, 0.759, 0.7752], ["O", 0.8739, 0.8867, 0.8385], ["O", 0.1131, 0.0194, 0.8015], ["O", 0.8579, 0.1563, 0.848], ["O", 0.7274, 0.9431, 0.7176], ["O", 0.7305, 0.64, 0.8307], ["O", 0.434, 0.502, 0.7895], ["O", 0.459, 0.572, 0.7327], ["Lu", 0.3396, 0.2535, 0.8654], ["O", 0.0193, 0.1893, 0.6977], ["B", 0.6565, 0.0913, 0.6626], ["O", 0.8368, 0.5364, 0.9204], ["Lu", 0.3135, 0.0148, 0.9355], ["O", 0.1604, 0.8219, 0.9593], ["O", 0.8066, 0.6537, 0.6507], ["O", 0.3925, 0.4386, 0.8387], ["O", 0.6777, 0.9397, 0.8065], ["O", 0.3451, 0.1804, 0.6511], ["Lu", 0.9682, 0.575, 0.8767], ["B", 0.3463, 0.8338, 0.8864], ["B", 0.6009, 0.927, 0.7821], ["O", 0.9459, 0.0759, 0.7701], ["O", 0.9486, 0.6791, 0.7781], ["O", 0.7976, 0.6277, 0.9629], ["O", 0.3234, 0.8401, 0.8574], ["O", 0.7856, 0.4257, 0.8565], ["O", 0.8521, 0.337, 0.7318], ["B", 0.7215, 0.6989, 0.6637], ["O", 0.0996, 0.7612, 0.9044], ["O", 0.905, 0.8198, 0.7223], ["Lu", 0.9642, 0.874, 0.7693], ["O", 0.5291, 0.0363, 0.6499], ["Lu", 0.6675, 0.7406, 0.7333], ["Lu", 0.957, 0.0858, 0.8167], ["Lu", 0.5156, 0.8599, 0.9319], ["O", 0.8265, 0.1573, 0.9611], ["O", 0.601, 0.3389, 0.8238], ["O", 0.2134, 0.3968, 0.962], ["O", 0.4739, 0.9892, 0.9598]]}, "definitions": "The barrier for holes is the channel's valence edge less the insulator's, and that for electrons is the insulator's conduction edge less the channel's. By our own rule, the glass's valence edge passes over one filled level for every 20 anions, which in oxides usually puts it 0.2 to 0.7 eV under the highest, and with nitrogen can put it further. Its conduction edge passes over up to as many empty levels that are spread over fewer than ten atoms.", "run_times": ["r²SCAN and HSE06 on the channel's crystal (4 atoms): 11 s on 16 vCPUs (Intel Xeon).", "melt, quench and vibrations of the glass with PET-MAD, 6 runs (110 atoms): 1,332 to 1,595 s each on 4 vCPUs (Intel Xeon).", "r²SCAN relaxation of the glass in the DFT code, 6 runs (110 atoms): 280 to 858 s each on 16 vCPUs (AMD EPYC, Intel Xeon).", "levels of the glass in the DFT code, once with HSE06 and twice with dielectric-dependent PBE0, 6 runs (110 atoms): 381 to 965 s each on 16 vCPUs (AMD EPYC).", "melt and quench of the insulator on the channel with PET-MAD, 10 runs (292 atoms): 625 to 1,617 s each on 16 vCPUs (AMD EPYC, Intel Xeon).", "r²SCAN relaxation of the stack in the DFT code, 10 runs (382 atoms): 405 to 1,463 s each on 16 vCPUs (AMD EPYC, Intel Xeon)."]}